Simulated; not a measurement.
{"formula": "Ce3Pd4Si4", "space_group": "Immm", "property": "Bader charges", "method": {"name": "r²SCAN, with Bader's analysis of the density", "program": "our DFT code", "known_error": "In our tests on over 100 crystals, our DFT code's and VASP's mean charges of an element differed by 0.01 e in the median, and by about 0.3 e at most, in perchlorates, where our DFT code's match a calculation with all the electrons."}, "notes": ["Sites are numbered by element in the order of the structure's list, and are given only where an element's atoms differ by 0.05 e or more.", "A Bader charge is not an oxidation state: in a salt it's usually smaller, and in an alloy it also counts how the atoms share the space.", "Our own script averages the atoms' charges, and gives any maximum of the density on a bond between two like atoms of a non-metal or metalloid to those atoms.", "Electrons between the atoms, as in an electride, count as an atom's unless the density has a maximum there.", "The remaining notes are on the crystal's structure and ground state.", "r²SCAN leaves the 4f electron of trivalent Ce at the Fermi level, which can make an insulator a metal. A partly filled 4f shell has several states in r²SCAN, and a calculation can end in one that is up to 0.1 eV per atom above the lowest.", "r²SCAN can give a metal moments that are too large, or that the real one lacks, and can choose the wrong order."], "structure": {"cell": {"a": 4.174, "b": 4.253, "c": 24.52}, "sites": [["Ce", "2a", 0, 0, 0], ["Ce", "4j", 0.5, 0, 0.3535], ["Pd", "4i", 0, 0, 0.2488], ["Pd", "4j", 0.5, 0, 0.0981], ["Si", "4i", 0, 0, 0.4513], ["Si", "4j", 0.5, 0, 0.1974]], "relaxed_in": "r²SCAN", "starting_structure": "a calculated one from the Materials Project"}, "values": {"mean_charges_e": {"Ce": 1.58, "Pd": -0.98, "Si": -0.2}, "charges_of_unlike_sites_e": {"Pd1": -0.83, "Pd2": -1.14, "Si1": -0.58, "Si2": 0.18}, "mean_basin_volumes_Å3": {"Ce": 20.6, "Pd": 21.1, "Si": 17.9}}, "ground_state": {"method": "r²SCAN", "program": "our DFT code", "energy_above_hull_meV_per_atom": 0, "magnetic_order": "antiferromagnetic"}, "run_times": {"this_property": ["Our DFT code, r²SCAN single point with Bader charges, with its SCF unconverged (22 atoms, 196 k-points, spin-polarised): 33 min on 16 vCPUs (AMD EPYC).", "Our DFT code, r²SCAN single point with Bader charges (22 atoms, 196 k-points, spin-polarised): 87 min on 32 vCPUs (Intel Xeon).", "Together these used 55 vCPU-hours."]}}